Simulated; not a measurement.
{"formula": "Cs2TiW3O12", "space_group": "R-3m", "property": "relaxed structure and formation energy", "method": {"name": "r²SCAN", "program": "dft", "known_error": "On oxides and halides in our tests, it missed measured formation enthalpies by 0.07 eV per atom and volumes by 1% on average. Its competing phases and elements may have used any of our builds. Put on one zero, their energies agreed within 0.13 meV per atom in nine of ten, but about one magnetic run in fifty ended in another state."}, "notes": ["A learned potential took the relaxation's first steps, and DFT finished it. No distortion of lower symmetry was looked for, except any that an order of spins or orbitals brings, so the crystal may be unstable against one.", "The values with spin–orbit coupling rest on a further run, with no atom moved. All the others leave it out.", "The hull is built from a list of measured and predicted phases of these elements, in the same method. Most of those were relaxed by a learned potential and then loosely by DFT, which in a few left the potential's cell as it was.", "In our tests the cohesive energies of 22 transition metals missed by 0.4 eV per atom on average, and a compound carries its elements' errors in proportion.", "A label such as O1 counts that element's sites, in the structure's order.", "The formation energy is relative to bcc Cs, ω-Ti (lower in r²SCAN than its usual form), bcc W and O₂ molecules.", "Our list of phases has no other structure of this formula, so none was compared.", "The relaxed crystal is itself among the listed phases, one from the Materials Project.", "The gap in r²SCAN is typically 20 to 30% too narrow, by our tests.", "With spin–orbit coupling a gap in r²SCAN is usually too narrow, so it needn't be nearer the real one than the gap without."], "values": {"formation_energy_eV_per_atom": -2.565, "energy_above_hull_meV_per_atom": 0, "cohesive_energy_eV_per_atom": 6.12, "band_gap_eV": 2.93, "gap_is_direct": false, "least_direct_gap_eV": 3.0, "density_g_per_cm3": 6.48, "volume_Å3_per_atom": 15.06, "magnetic_order": "none", "formation_energy_with_spin_orbit_eV_per_atom": -2.556, "band_gap_with_spin_orbit_eV": 2.76, "least_direct_gap_with_spin_orbit_eV": 2.85, "dimensions_of_bonding": 3, "is_polar": false, "nearest_neighbours_Å": {"W–O": 1.87, "Ti–O": 1.95, "Cs–O": 3.21}, "neighbours": {"Cs": "18 O at 3.21 to 3.75 Å", "Ti": "6 O at 1.95 Å [TiO₆ octahedron]", "W": "6 O (2 at 1.87 and 4 at 1.93 Å) [WO₆ octahedron]", "O1": "2 W at 1.93 Å (142° apart) and 3 Cs (1 at 3.27, 1 at 3.59 and 1 at 3.75 Å)", "O2": "1 W at 1.87 Å, 1 Ti at 1.95 Å (W–O–Ti 143°) and 3 Cs (1 at 3.21 and 2 at 3.71 Å)"}, "shortest_distances_of_other_pairs_Å": {"Ti–W": 3.62, "W–W": 3.64}, "lowest_mixture_of_other_formulas": [{"formula": "Cs6W11O36", "space_group": "R-3c", "share_of_atoms": 0.736, "formation_energy_eV_per_atom": -2.405}, {"formula": "TiO2", "space_group": "I4_1/amd", "share_of_atoms": 0.167, "formation_energy_eV_per_atom": -3.326, "structure_is_from": "the Materials Project"}, {"formula": "Cs2WO4", "space_group": "Pnma", "share_of_atoms": 0.097, "formation_energy_eV_per_atom": -2.377, "structure_is_from": "the Materials Project"}], "energy_above_that_mixture_meV_per_atom": -9}, "measured": ["Measured on CsTi0.5W1.5O6 (alloy, Fd-3m): band gap 3.5 eV (diffuse reflectance)."], "structure": {"cell": {"a": 7.284, "c": 17.698}, "sites": [["Cs", "6c", 0, 0, 0.371], ["Ti", "3a", 0, 0, 0], ["W", "9d", 0.5, 0, 0.5], ["O", "18h", 0.1232, 0.8768, 0.1879], ["O", "18h", 0.1242, 0.8758, 0.9347]], "relaxed_in": "r²SCAN", "before_relaxation": {"source": "a calculated one from the Materials Project", "space_group": "R-3m", "cell": {"a": 7.302, "c": 17.723}, "sites": [["Cs", "6c", 0, 0, 0.3709], ["Ti", "3a", 0, 0, 0], ["W", "9d", 0.5, 0, 0.5], ["O", "18h", 0.1234, 0.8766, 0.1881], ["O", "18h", 0.1242, 0.8758, 0.9349]]}}, "notes_on_the_results": {"notes": ["Through its 6 O, Ti shares corners with 6 W. Through its 6 O, W shares corners with 2 Ti and 4 W (W–O–W 142°). That count leaves out Cs.", "The TiO₂ in the mixture lies 14 meV per atom below its usual form, which is in space group P4_2/mnm (COD 9001681).", "No moments survive from a start with parallel spins.", "The band gap is indirect, from a point near k = (0.3, 0, 1.49) to Γ. The least direct gap lies at a point near k = (0.35, 0.35, 0). Here k is in the reciprocal axes of the conventional cell."]}, "run_times": {"relaxation_and_ground_state": ["r²SCAN single point, 3 runs (18 atoms): from 6 s (3×3×3 k-mesh) to 18 s (50 k-points, spin-polarised) on 4 vCPUs (Intel Xeon), summing to 38 s.", "r²SCAN relaxation (18 atoms, 50 k-points, 4 steps): 17 s on 4 vCPUs (Intel Xeon Platinum 8375C).", "r²SCAN single point with band energies, 3 runs (18 atoms, 50 k-points): from 8 s (bands at 8 k-points) to 16 s (bands at 31 k-points) on 4 vCPUs, summing to 36 s.", "r²SCAN+SOC single point with band energies (18 atoms, 3×3×3 k-mesh, bands at 11 k-points): 39 s on 4 vCPUs (Intel Xeon Platinum 8488C).", "r²SCAN+SOC single point with band energies (18 atoms, 3×3×3 k-mesh, with a search for the band edges over many further k-points): 9 s on 16 vCPUs (AMD EPYC).", "Together these used 11 vCPU-minutes."]}}